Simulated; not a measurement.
{"material": "amorphous Si₇₁Ca₂₉ oxide", "nominal_atomic_percent": {"Ca": 10.7, "O": 63.1, "Si": 26.2}, "how_its_cells_were_made": "The learned potential PET-MAD-S 1.6 cooled 6 melts of about 99 atoms (starting temperature 3900 to 4400 K) at 85 to 96 K/ps, with its pressure corrected to DFT's, to 45% of their starting temperature, and then to 300 K in a few ps. VASP, in r²SCAN+rVV10 without spin, then relaxed each glass's atoms and volume at 0 K. Springs kept the hot anions from pairing. So fast a quench leaves more disorder than a real glass has, and the composition may really crystallise or unmix.", "cell": "Number 2 of 6. One cell's values scatter about the glass's.", "atoms_in_the_cell": {"Ca": 10, "O": 62, "Si": 26}, "structure": {"method": "A learned potential's quench, last relaxed in r²SCAN+rVV10 by our DFT code.", "cubic_cell_side_angstrom": 11.213, "positions_angstrom": {"Ca": [[7.93, 0.51, 6.46], [2.71, 1.87, 5.3], [10.77, 0.7, 2.95], [4.32, 10.34, 6.55], [1.3, 8.31, 0.41], [7.46, 6.33, 1.78], [9.38, 8.08, 5.67], [10.33, 3.2, 6.56], [7.68, 1.26, 1.06], [5.82, 9.53, 1.42]], "O": [[7.94, 8.55, 1.08], [9.6, 1.48, 5.03], [8.68, 3.89, 4.7], [4.39, 7.24, 8.85], [8.81, 7.54, 8.54], [5.38, 7.12, 1.65], [10.54, 8.64, 1.57], [2.55, 10.82, 5.12], [6.49, 7.86, 7.26], [4.24, 7.24, 6.24], [7.02, 9.3, 9.36], [1.98, 1.35, 3.0], [2.86, 8.36, 4.41], [10.6, 5.45, 5.3], [6.23, 0.39, 8.29], [5.74, 5.41, 7.5], [7.06, 1.94, 4.45], [9.94, 5.26, 2.76], [4.25, 9.88, 8.71], [1.85, 6.24, 5.79], [11.07, 6.88, 9.97], [2.14, 8.69, 6.87], [2.58, 4.71, 8.99], [4.03, 1.31, 7.06], [1.25, 3.54, 5.6], [0.08, 4.71, 7.84], [8.29, 0.31, 9.83], [3.59, 10.4, 2.72], [0.44, 4.22, 10.37], [9.39, 10.91, 1.25], [5.99, 2.9, 7.96], [7.23, 4.18, 0.8], [9.33, 5.31, 11.08], [0.19, 7.32, 3.49], [1.27, 5.04, 3.48], [11.08, 8.71, 8.12], [8.9, 2.69, 10.53], [5.05, 4.49, 9.87], [10.78, 0.95, 9.83], [4.44, 1.7, 9.71], [3.41, 5.94, 0.04], [10.01, 9.52, 4.14], [2.08, 0.89, 10.52], [9.16, 1.9, 7.91], [8.34, 6.57, 4.34], [1.26, 2.42, 8.49], [6.02, 10.97, 5.28], [2.66, 7.58, 1.85], [6.52, 0.09, 2.63], [4.08, 8.5, 11.13], [3.07, 3.33, 11.16], [2.12, 8.64, 9.48], [1.32, 10.92, 8.25], [8.38, 9.6, 7.01], [7.56, 4.57, 9.3], [0.45, 6.04, 1.04], [9.07, 2.2, 2.59], [4.52, 1.44, 3.72], [6.13, 11.09, 11.07], [3.96, 1.18, 1.1], [1.1, 9.8, 3.01], [9.88, 9.13, 10.45]], "Si": [[1.01, 5.02, 5.11], [9.31, 5.32, 4.28], [3.82, 8.63, 9.53], [7.66, 8.64, 8.05], [2.52, 9.85, 3.85], [10.15, 8.04, 9.29], [9.27, 9.39, 0.78], [8.19, 4.15, 10.76], [9.3, 1.51, 9.44], [0.23, 5.92, 2.63], [6.8, 10.88, 9.68], [1.07, 0.99, 9.25], [2.72, 7.58, 5.81], [3.93, 7.16, 1.01], [8.6, 2.36, 4.09], [5.06, 1.58, 8.23], [1.08, 4.05, 8.84], [3.44, 0.86, 2.59], [1.38, 9.29, 8.16], [3.4, 1.77, 10.93], [3.53, 4.64, 10.32], [5.2, 6.91, 7.49], [6.02, 0.72, 4.0], [10.99, 8.83, 3.13], [10.9, 5.53, 10.88], [6.1, 4.34, 8.66]]}}, "density": {"method": "The volume that VASP's r²SCAN+rVV10 gave after the learned potential's quench.", "known_error": "It was 4% from the measured density (root mean square) in 45 oxide glasses and dense films.", "g_per_cm3": 2.5}, "thermal_conductivity": {"method": "Calculated by the harmonic theory of Allen and Feldman, in r²SCAN+rVV10 without spin, by our plane-wave PAW DFT code. That relaxed the cell's atoms again at its volume, to 0.003 eV/Å, and found its force constants by perturbation theory, at 500 eV and Γ. They were interpolated to 4×4×4 wavevectors, with the long-ranged forces of the Born charges. A mode's diffusivity sums its couplings to the others by the heat flux, and we gave that sum's delta function a Gaussian's standard deviation of 1.4 meV, which is four spacings of the lower half of the modes. The modes have Bose–Einstein statistics, and the structure is frozen at every temperature. Anharmonicity, the long free paths of sound waves, any electrons' heat and a film's interfaces are left out.", "known_error": "It usually reads low, and it failed its check on films. For about 55 bulk oxide glasses at room temperature, it gave a median 0.8 of the measured value, and 0.65 to 1.1 for eight in ten. About a quarter of those were measured as diffusivities, which we multiplied by our own heat capacities. For 19 oxide and nitride films the median was 0.8 too, but that range was 0.5 to 1.6, and it predicted the changes between one laboratory's films no better than assuming none. In–Zn and In–Ga–Zn oxides read 0.45 to 0.75, and no oxide of Hf or Zr could be checked. Other temperatures are nearly unchecked, and the cold values can be much lower still, as Si₃N₄'s was at 100 K.", "at_300_k_w_per_m_k": 0.817, "along_x_y_and_z_at_300_k_w_per_m_k": [0.851, 0.854, 0.746], "by_temperature_w_per_m_k": {"100 K": 0.43, "150 K": 0.585, "200 K": 0.689, "250 K": 0.763, "300 K": 0.817, "400 K": 0.891, "500 K": 0.937, "600 K": 0.967}}, "dielectric_response": {"method": "Perturbation theory in r²SCAN+rVV10 by our DFT code, on a shifted 2×2×2 mesh, with the ions' part from the harmonic modes at Γ. One soft mode can dominate that part in a cell.", "known_error": "These weren't themselves checked against measurements. In 356 oxide cells both constants were a median 2% above those of a method in VASP, whose static constant erred by about 25% against measured oxides. That one was 1.6 to 1.8 times too high for five of nine films with much La or Zr, and only 0.4 to 0.6 of the four highest measured constants, those of Nb₂O₅, SrTa₂O₆, LaLuO₃ and a bismuth borate.", "electronic_dielectric_constant": 2.4, "static_dielectric_constant": 6.19, "mean_born_charges_e": {"Ca": 2.31, "O": -1.68, "Si": 3.13}}, "run_times": ["r²SCAN+rVV10 relaxation, perturbation theory with a field and Allen–Feldman sums in our DFT code (98 atoms): 445 s on 16 vCPUs (AMD EPYC)."]}